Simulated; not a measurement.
{"formula": "Sr4Fe2WMoO12", "space_group": "P-1", "property": "infrared spectrum", "method": {"name": "r²SCAN+U (U = 2.5 eV on Fe, 3 eV on W and 2.7 eV on Mo), from the harmonic vibrations at Γ and the Born charges, with those charges from Berry phases, and with the electronic permittivity in PBEsol+U (U = 3.5 eV on Fe, 4.38 eV on Mo and 6.2 eV on W)", "program": "dft", "known_error": "In our tests of r²SCAN on 200 measured infrared and Raman lines of 41 crystals, half of the frequencies were within 1.6% and nine in ten within 7%, soft ones worst, but no intensity was compared with a measurement; none of those tests was on a magnet."}, "notes": ["By symmetry, the optical modes are 27Ag, seen in Raman spectra alone; and 30Au, seen in infrared spectra alone.", "Only a few kinds of bond are examined in naming a mode's motion, so it may also stretch others.", "The lines are at their harmonic, transverse frequencies. Stability away from Γ wasn't calculated. Intensities are areas, averaged over directions and for a mole of the formula as it's written. A relative one has the largest as 100, and is null where symmetry forbids the line. Only the main shares of the kinetic energy are given.", "The values leave out spin–orbit coupling.", "The remaining notes are on the crystal's structure and ground state.", "The gap in r²SCAN+U may be too narrow, but a U on Mo or W can also open a gap in a crystal that is really a metal.", "r²SCAN+U can choose the wrong magnetic order, or give one to a crystal that really has none."], "caution": "Some of these results are doubtful; see the notes after them.", "values": {"infrared_active_lines": 30, "strongest_line_cm-1": 231, "its_intensity_km_per_mol": 3274, "total_intensity_km_per_mol": 26357, "highest_polar_longitudinal_frequency_cm-1": 752, "lines": [{"frequency_cm-1": 47, "symmetry": "Ag", "relative_intensity": null, "raman_active": true, "kinetic_energy": "O 94%"}, {"frequency_cm-1": 57, "symmetry": "Ag", "relative_intensity": null, "raman_active": true, "kinetic_energy": "O 98%"}, {"frequency_cm-1": 78, "symmetry": "Au", "relative_intensity": 1, "raman_active": false, "kinetic_energy": "Sr 53%, O 20%, W 16%"}, {"frequency_cm-1": 90, "symmetry": "Au", "relative_intensity": 4, "raman_active": false, "kinetic_energy": "Sr 50%, O 20%, W 19%"}, {"frequency_cm-1": 96, "symmetry": "Ag", "relative_intensity": null, "raman_active": true, "kinetic_energy": "Sr 69%, O 20%"}, {"frequency_cm-1": 107, "symmetry": "Ag", "relative_intensity": null, "raman_active": true, "kinetic_energy": "Sr 83%"}, {"frequency_cm-1": 109, "symmetry": "Au", "relative_intensity": 3, "raman_active": false, "kinetic_energy": "Sr 78%"}, {"frequency_cm-1": 122, "symmetry": "Ag", "relative_intensity": null, "raman_active": true, "kinetic_energy": "Sr 89%"}, {"frequency_cm-1": 124, "symmetry": "Au", "relative_intensity": 27, "raman_active": false, "kinetic_energy": "Sr 61%, O 23%"}, {"frequency_cm-1": 130, "symmetry": "Au", "relative_intensity": 27, "raman_active": false, "kinetic_energy": "Sr 60%, O 24%"}, {"frequency_cm-1": 131, "symmetry": "Ag", "relative_intensity": null, "raman_active": true, "kinetic_energy": "Sr 97%"}, {"frequency_cm-1": 139, "symmetry": "Ag", "relative_intensity": null, "raman_active": true, "kinetic_energy": "Sr 95%"}, {"frequency_cm-1": 142, "symmetry": "Ag", "relative_intensity": null, "raman_active": true, "kinetic_energy": "Sr 81%, O 18%"}, {"frequency_cm-1": 150, "symmetry": "Au", "relative_intensity": 15, "raman_active": false, "kinetic_energy": "Sr 54%, O 26%"}, {"frequency_cm-1": 156, "symmetry": "Au", "relative_intensity": 6, "raman_active": false, "kinetic_energy": "Sr 53%, O 27%"}, {"frequency_cm-1": 167, "symmetry": "Ag", "relative_intensity": null, "raman_active": true, "kinetic_energy": "O 69%, Sr 24%"}, {"frequency_cm-1": 167, "symmetry": "Au", "relative_intensity": 0, "raman_active": false, "kinetic_energy": "Sr 46%, O 21%, Fe 17%"}, {"frequency_cm-1": 182, "symmetry": "Ag", "relative_intensity": null, "raman_active": true, "kinetic_energy": "O 81%, Sr 18%"}, {"frequency_cm-1": 191, "symmetry": "Ag", "relative_intensity": null, "raman_active": true, "kinetic_energy": "O 71%, Sr 16%"}, {"frequency_cm-1": 197, "symmetry": "Au", "relative_intensity": 1, "raman_active": false, "kinetic_energy": "Mo 32%, W 27%, O 19%"}, {"frequency_cm-1": 223, "symmetry": "Ag", "relative_intensity": null, "raman_active": true, "kinetic_energy": "O 83%"}, {"frequency_cm-1": 225, "symmetry": "Au", "relative_intensity": 67, "raman_active": false, "kinetic_energy": "O 69%, Fe 18%"}, {"frequency_cm-1": 231, "symmetry": "Au", "relative_intensity": 100, "raman_active": false, "kinetic_energy": "O 62%, Fe 25%"}, {"frequency_cm-1": 239, "symmetry": "Au", "relative_intensity": 8, "raman_active": false, "kinetic_energy": "O 88%"}, {"frequency_cm-1": 246, "symmetry": "Au", "relative_intensity": 80, "raman_active": false, "kinetic_energy": "O 62%, Fe 22%"}, {"frequency_cm-1": 253, "symmetry": "Ag", "relative_intensity": null, "raman_active": true, "kinetic_energy": "Fe 69%, O 27%"}, {"frequency_cm-1": 254, "symmetry": "Ag", "relative_intensity": null, "raman_active": true, "kinetic_energy": "Fe 67%, O 31%"}, {"frequency_cm-1": 255, "symmetry": "Au", "relative_intensity": 29, "raman_active": false, "kinetic_energy": "O 77%"}, {"frequency_cm-1": 259, "symmetry": "Au", "relative_intensity": 63, "raman_active": false, "kinetic_energy": "O 63%, Fe 32%"}, {"frequency_cm-1": 261, "symmetry": "Ag", "relative_intensity": null, "raman_active": true, "kinetic_energy": "Fe 73%, O 22%"}, {"frequency_cm-1": 265, "symmetry": "Au", "relative_intensity": 15, "raman_active": false, "kinetic_energy": "O 64%, W 17%"}, {"frequency_cm-1": 283, "symmetry": "Au", "relative_intensity": 4, "raman_active": false, "kinetic_energy": "O 70%, Mo 17%"}, {"frequency_cm-1": 294, "symmetry": "Au", "relative_intensity": 0, "raman_active": false, "kinetic_energy": "O 85%"}, {"frequency_cm-1": 315, "symmetry": "Au", "relative_intensity": 12, "raman_active": false, "kinetic_energy": "Mo 41%, Fe 25%, O 21%"}, {"frequency_cm-1": 317, "symmetry": "Au", "relative_intensity": 13, "raman_active": false, "kinetic_energy": "Mo 34%, Fe 33%, O 20%"}, {"frequency_cm-1": 325, "symmetry": "Ag", "relative_intensity": null, "raman_active": true, "kinetic_energy": "O 96%"}, {"frequency_cm-1": 325, "symmetry": "Au", "relative_intensity": 25, "raman_active": false, "kinetic_energy": "O 39%, Mo 25%, Fe 22%"}, {"frequency_cm-1": 354, "symmetry": "Au", "relative_intensity": 2, "raman_active": false, "kinetic_energy": "O 87%"}, {"frequency_cm-1": 361, "symmetry": "Ag", "relative_intensity": null, "raman_active": true, "kinetic_energy": "O 90%"}, {"frequency_cm-1": 364, "symmetry": "Au", "relative_intensity": 0, "raman_active": false, "kinetic_energy": "O 87%"}, {"frequency_cm-1": 407, "symmetry": "Ag", "relative_intensity": null, "raman_active": true, "kinetic_energy": "O 94%"}, {"frequency_cm-1": 422, "symmetry": "Au", "relative_intensity": 1, "raman_active": false, "kinetic_energy": "O 87%"}, {"frequency_cm-1": 434, "symmetry": "Ag", "relative_intensity": null, "raman_active": true, "kinetic_energy": "O 98%"}, {"frequency_cm-1": 444, "symmetry": "Ag", "relative_intensity": null, "raman_active": true, "kinetic_energy": "O 97%"}, {"frequency_cm-1": 452, "symmetry": "Ag", "relative_intensity": null, "raman_active": true, "kinetic_energy": "O 96%"}, {"frequency_cm-1": 533, "symmetry": "Au", "relative_intensity": 6, "raman_active": false, "kinetic_energy": "O 96%", "motion": "stretches Fe–O"}, {"frequency_cm-1": 539, "symmetry": "Ag", "relative_intensity": null, "raman_active": true, "kinetic_energy": "O 99%", "motion": "stretches Fe–O"}, {"frequency_cm-1": 544, "symmetry": "Au", "relative_intensity": 10, "raman_active": false, "kinetic_energy": "O 93%", "motion": "stretches Fe–O"}, {"frequency_cm-1": 579, "symmetry": "Ag", "relative_intensity": null, "raman_active": true, "kinetic_energy": "O 97%", "motion": "stretches Fe–O"}, {"frequency_cm-1": 581, "symmetry": "Au", "relative_intensity": 92, "raman_active": false, "kinetic_energy": "O 97%", "motion": "stretches Fe–O and W–O"}, {"frequency_cm-1": 586, "symmetry": "Au", "relative_intensity": 98, "raman_active": false, "kinetic_energy": "O 97%", "motion": "stretches Fe–O and W–O"}, {"frequency_cm-1": 593, "symmetry": "Au", "relative_intensity": 90, "raman_active": false, "kinetic_energy": "O 97%", "motion": "stretches Fe–O and W–O"}, {"frequency_cm-1": 600, "symmetry": "Ag", "relative_intensity": null, "raman_active": true, "kinetic_energy": "O 100%", "motion": "stretches W–O and Fe–O"}, {"frequency_cm-1": 612, "symmetry": "Ag", "relative_intensity": null, "raman_active": true, "kinetic_energy": "O 100%", "motion": "stretches Fe–O and W–O"}, {"frequency_cm-1": 726, "symmetry": "Ag", "relative_intensity": null, "raman_active": true, "kinetic_energy": "O 98%", "motion": "stretches Fe–O"}, {"frequency_cm-1": 734, "symmetry": "Au", "relative_intensity": 9, "raman_active": false, "kinetic_energy": "O 94%", "motion": "stretches Fe–O and W–O"}, {"frequency_cm-1": 834, "symmetry": "Ag", "relative_intensity": null, "raman_active": true, "kinetic_energy": "O 100%", "motion": "stretches W–O and Fe–O"}]}, "structure": {"cell": {"a": 5.577, "b": 5.627, "c": 9.659, "alpha": 89.69, "beta": 73.44, "gamma": 60.22}, "sites": [["Sr", "2i", 0.2462, 0.3732, 0.1329], ["Sr", "2i", 0.2526, 0.8708, 0.6183], ["Fe", "2i", 0.494, 0.7553, 0.2572], ["W", "1a", 0, 0, 0], ["Mo", "1g", 0, 0.5, 0.5], ["O", "2i", 0.2436, 0.326, 0.628], ["O", "2i", 0.2444, 0.8263, 0.119], ["O", "2i", 0.2129, 0.655, 0.8678], ["O", "2i", 0.22, 0.1288, 0.361], ["O", "2i", 0.2678, 0.1097, 0.8936], ["O", "2i", 0.2885, 0.5931, 0.3829]], "relaxed_in": "r²SCAN+U (U = 2.5 eV on Fe, 3 eV on W and 2.7 eV on Mo)", "starting_structure": "a calculated one from the Materials Project"}, "ground_state": {"method": "r²SCAN+U", "program": "dft", "energy_above_hull_meV_per_atom": 1, "magnetic_order": "antiferromagnetic"}, "notes_on_the_results": {"notes": ["HSE06 gave no electronic permittivity. The response to a field didn't converge with the k-points of our usual mesh, and no finer one was run. So PBEsol stood in for HSE06, with a U of 3.5 eV on Fe, 4.38 eV on Mo and 6.2 eV on W. In our tests PBEsol+U's value was 8 to 34% above HSE06's in seven magnets, and 81% in one with a narrow gap, so it doesn't compare well with another crystal's in HSE06.", "The second strongest line, at 586 cm⁻¹, is 98% as strong as the strongest, so a small error could make them change places.", "The Born charges, as means over directions and each element's atoms, are 2.55 for Sr, 5.07 for Fe, 8.45 for W, 4.23 for Mo and −2.75 for O. A line's dipole needn't follow from the mean Born charges, since their principal values run from 2.72 to 5.26 for Mo and from −5.16 to −1.52 for O."]}, "run_times": {"this_property": ["r²SCAN+U finite-difference Γ-point phonons with their ground state (40 atoms, 84 k-points, spin-polarised): 7.8 h on 16 vCPUs (Intel Xeon).", "r²SCAN+U single point with Berry-phase polarisation, 61 runs (40 atoms, 98 k-points, spin-polarised): 82 s to 7.0 min each on 16 vCPUs, summing to 4.3 h.", "HSE06 single point (40 atoms, 16 k-points, spin-polarised): 45 min on 16 vCPUs (Intel Xeon).", "HSE06 DFPT permittivity and Born charges with their ground state (40 atoms, 16 k-points, spin-polarised): 95 min on 32 vCPUs (Intel Xeon).", "PBEsol+U single point, 5 runs (40 atoms, spin-polarised): from 17 s (24 k-points) to 66 s (84 k-points) on 16 vCPUs, summing to 3.0 min.", "PBEsol+U search for the lowest filling of the orbitals (40 atoms, 9 k-points, spin-polarised, light settings): 4.7 min on 4 vCPUs (Intel Xeon).", "PBEsol+U single point with band energies, 2 runs (40 atoms, 84 k-points, spin-polarised): 2.4 min (bands at 59 k-points) and 3.9 min (bands at 163 k-points) on 16 vCPUs (Intel Xeon).", "PBEsol+U DFPT permittivity and Born charges with their ground state (40 atoms, 84 k-points, further k-points of its own for the field's response, spin-polarised): 28 min on 16 vCPUs (Intel Xeon).", "Together these used 267 vCPU-hours."]}}